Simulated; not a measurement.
{"series": "The intrinsic stacking fault on (1 1 1) in fcc Cu(1−x)Pt(x)", "what_changes": "the composition", "about": "These values are gathered from the members' own records, and the series may have further members that aren't given here. A pair of members is compared in the methods that have both. The methods disagree on it if two put it in opposite orders, each by more than any stated margin, and it's otherwise too close to tell if one is within that margin. Signs are counted likewise. A percentage is null where the mean size is within the margin. Agreement between methods doesn't show that they're right.", "quantities": [{"quantity": "the fault's energy, in mJ/m²", "methods_and_checks": ["r²SCAN relaxed a member in the DFT code, with plane waves and PAW, and any other functional is a single point on that structure, scaled to its own volume but for HSE06 and TASK. The changes from the pure host missed their check against six measured alloys, of Cu, Ag, Ni and Ge. All fell, as measured, but five fell too far, and the median error was 91% (19 mJ/m²). In Cu that can take the energy below zero, where the measured ones stay positive. The one semiconductor was GeSi, whose measured change is within its own error. Real alloys needn't be random."], "members": [{"member": "x = 0", "r2SCAN": 48.1, "PBEsol": 46.1, "RPBE": 36.2}, {"member": "x = 0.083", "note": "Its 3 quasirandom cells span 4.5 mJ/m².", "r2SCAN": 64.4, "PBEsol": 61.1, "RPBE": 52.6}, {"member": "x = 0.25", "note": "Its 3 quasirandom cells span 17.6 mJ/m².", "r2SCAN": 65.9, "PBEsol": 65.8, "RPBE": 57.1}, {"member": "x = 0.5", "note": "Its 3 quasirandom cells span 30.8 mJ/m².", "r2SCAN": 140.0, "PBEsol": 141.0, "RPBE": 124.0}], "agreement": {"margin": 3.0, "all methods": {"on_each_member's_sign": {"agree": 4, "disagree": 0}, "on_each_pair's_order": {"agree": 5, "disagree": 0, "too_close_to_tell": 1}}, "PBEsol against r2SCAN": {"on_each_member's_sign": {"agree": 4, "disagree": 0}, "on_each_pair's_order": {"agree": 5, "disagree": 0, "too_close_to_tell": 1}, "mean_difference": -1.1, "mean_absolute_difference_as_percent_of_the_mean_size": 2.0, "mean_absolute_difference_in_changes_between_members_as_percent_of_their_mean_size": 5.3}, "RPBE against r2SCAN": {"on_each_member's_sign": {"agree": 4, "disagree": 0}, "on_each_pair's_order": {"agree": 5, "disagree": 0, "too_close_to_tell": 1}, "mean_difference": -12.1, "mean_absolute_difference_as_percent_of_the_mean_size": 15.2, "mean_absolute_difference_in_changes_between_members_as_percent_of_their_mean_size": 7.8}}}]}